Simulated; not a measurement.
{"guest": "N", "face": "C54-TiSi₂(131)", "about": "N on the face and between the atoms under it. That bears on whether it gathers at the face of a growing film of TiSi2, or is buried in it. The face was cut from the crystal with a = 4.81, b = 8.27, c = 8.54 Å, with Si and Ti outermost.", "coverage": "7 N atoms in the cell, or 9.5 on each nm². One goes under the face while the others stay on their sites.", "method": "Plane-wave PAW DFT in VASP 6.6.1, with its usual datasets at 450 eV. rev-vdW-DF2 made the structures, from the proposals of the learned potential PET-MAD. RPBE, BEEF-vdW and r²SCAN+rVV10 are single points on those, with all lengths scaled to each one's own lattice. The face is an ideal one, in a small cell with no other defect, and energies are electronic unless they say otherwise. The slab is Ti20Si40, 9.8 Å thick with its lowest 18 atoms held, in a cell of 0.74 nm² by 23.3 Å. Its k-mesh is 3×2 shifted for structures and 4×4 shifted for energies, which are extrapolated from a Gaussian smearing of 0.2 eV, and have a dipole correction. The slab's runs have no spin, and each state was tested for a magnet from one start in rev-vdW-DF2. Against rev-vdW-DF2's, lengths are +0.7% in RPBE, -0.1% in BEEF-vdW, -0.4% in r²SCAN+rVV10. A depth is measured from the surface that a ball of radius 4 Å traces as it rolls over the film's nuclei. An atom is on the face where that is negative, shallow down to 2.15 Å, and deep from there to 4.3 Å.", "search": "PET-MAD relaxed 64 layers on the lone atom's sites, and DFT 2 of them. The layer is the lowest whose atoms all stay apart and on the face. The atom that goes under is PET-MAD's most weakly bound, among those whose removal moves no other by over 0.9 Å, if there are any. PET-MAD relaxed 343 starts of that atom, on the face and under it, and found 66 minima that leave the other atoms on their sites. DFT relaxed the lowest few of each zone. A zone's state is the lowest that ended there. Any structure in which whole planes of the film had slid was set aside, even if lower, since these values are for the unfaulted film. PET-MAD then tried 96 bands between near minima, and 48 pushes of the atom. A top is the highest saddle that DFT converged on the lowest route that was found between two states, and was followed down on both sides. A route may begin at any site on the face whose depth is less than −0.8 Å, since moves along the face are taken to be easier. A lower state or route may exist, and a hop this near the face needn't have the bulk's barrier. Last, as a test, each buried state with a film atom over 0.6 Å off its clean site was shaken at random, by about 0.08 Å an atom, and relaxed again. One such shake can miss an unstable state.", "known_errors": ["Our check against measurements, mostly quoted ones, had only lone atoms in pure metals, with no halogen and only two on a lattice site. It added the interstitials' zero-point energies. For the deepest H's energy against the enthalpy of solution in the bulk, in 14 cases (H), rev-vdW-DF2 was off by a mean 0.11 eV (24% of their mean size), and by 21% in the changes between them, which met our mark. The first figure is 42% in RPBE, 52% in BEEF-vdW and 23% in r²SCAN+rVV10. For the face's state against the deepest, beside the enthalpy of segregation, in 15 cases (C, S, Si and H), rev-vdW-DF2 was off by a mean 0.29 eV (23% of their mean size), and by 56% in the changes between them, which missed our mark. The first figure is 25% in RPBE, 25% in BEEF-vdW and 30% in r²SCAN+rVV10. Those on a lattice site were off by 0.70 eV (50%) and 0.75 eV (79%), against measurements that we had marked beforehand as weak.", "For the barriers against measured ones, most of which are of diffusion in the bulk and were set beside the inner hop's, in 15 cases (C, H, N and O), rev-vdW-DF2 was off by a mean 0.24 eV (18% of their mean size), and by 34% in the changes between them, which missed our mark. The first figure is 17% in RPBE, 19% in BEEF-vdW and 19% in r²SCAN+rVV10.", "In random samples, the differences between a case's states and tops moved by a mean 0.01 eV (1% of their mean size) and at most 0.10 eV, in 174 cases, with two more k-points each way in rev-vdW-DF2. Lone atoms' formation energies then moved by a mean 0.01 eV (1% of their mean size) and at most 0.14 eV, in 171 cases. The Bader charges' grid wasn't tested.", "Our DFT code, a second code with its own datasets, differed on the energies between states and tops by a mean 0.02 eV (1% of their mean size) and at most 0.14 eV, in 122 cases, and in r²SCAN+rVV10 by a mean 0.02 eV (1% of their mean size) and at most 0.15 eV, in 122 cases. It didn't repeat the formation energies.", "On lattice sites, a larger slab moved those differences in rev-vdW-DF2 by a mean 0.11 eV (13% of their mean size) and at most 0.53 eV, in 18 cases, and the formation energies by a mean 0.09 eV (5% of their mean size) and at most 0.59 eV, in 20 cases.", "Between the atoms, a larger slab moved those differences in rev-vdW-DF2 by a mean 0.08 eV (4% of their mean size) and at most 0.37 eV, in 9 cases, and the formation energies by a mean 0.05 eV (4% of their mean size) and at most 0.20 eV, in 9 cases.", "With three times the starts, on the same potential, 1 of 119 states and 1 of 15 tops were new or over 0.05 eV lower."], "states": {"on the face": {"mean_formation_energy_eV": {"from": "NH3 less 3/2 H2, in the gas", "rev-vdW-DF2": -0.29, "RPBE": 0.09, "BEEF-vdW": -0.17, "r²SCAN+rVV10": -0.28, "range": "0.38 eV, 183% of their mean size", "signs": "differ"}, "in_rev-vdW-DF2": {"depth_Å": -0.74, "height_over_the_clean_face's_outermost_atoms_Å": 0.6, "nearest_neighbours_Å": {"Si": [1.68, 1.8], "Ti": [2.2]}, "nearest_other_guest_Å": 2.64, "bader_charge_e": -2.0, "largest_move_of_a_film_atom_Å": 1.24, "strain_energy_of_the_film_without_its_guests_on_the_structures_mesh_eV": 3.03, "wavenumbers_cm-1": "336 503 796", "it_and_its_neighbours_Å": "N 0.00 0.00 0.60; Si 0.62 -1.47 1.12; Si 1.24 0.86 -0.38; Ti -1.82 -1.08 0.02; N 1.60 2.23 0.67; N -3.46 -0.47 0.74; N -1.35 4.08 0.85; N -0.67 -2.52 1.02; N 2.22 -1.92 1.04; N -3.89 2.46 0.98"}}, "shallow": {"energy_over_that_on_the_face_eV": {"rev-vdW-DF2": -0.37, "RPBE": -0.25, "BEEF-vdW": -0.25, "r²SCAN+rVV10": -0.42, "range": "0.17 eV, 53% of their mean size", "signs": "agree"}, "in_rev-vdW-DF2": {"depth_Å": 0.34, "height_over_the_clean_face's_outermost_atoms_Å": -0.34, "nearest_neighbours_Å": {"Si": [1.76, 1.79], "Ti": [2.07, 2.08]}, "nearest_other_guest_Å": 2.69, "bader_charge_e": -2.02, "largest_move_of_a_film_atom_Å": 1.65, "strain_energy_of_the_film_without_its_guests_on_the_structures_mesh_eV": 4.69, "wavenumbers_cm-1": "437 525 695", "it_and_its_neighbours_Å": "N 0.00 0.00 -0.34; Si -1.41 0.63 0.52; Si 0.85 -1.43 0.32; Ti -0.10 -0.67 -2.29; Ti 1.92 0.79 -0.46; N -1.02 2.18 1.21; N 2.33 -0.75 0.75; N 0.22 -5.10 0.85; N -3.10 -2.42 0.96; N -0.30 -2.32 1.18; N 1.84 2.22 0.92"}}, "deep": {"energy_over_that_on_the_face_eV": {"rev-vdW-DF2": 1.43, "RPBE": 1.69, "BEEF-vdW": 1.73, "r²SCAN+rVV10": 1.67, "range": "0.30 eV, 18% of their mean size", "signs": "agree"}, "in_rev-vdW-DF2": {"depth_Å": 2.24, "height_over_the_clean_face's_outermost_atoms_Å": -2.72, "nearest_neighbours_Å": {"Si": [1.74, 1.76], "Ti": [1.98, 2.25]}, "nearest_other_guest_Å": 2.95, "bader_charge_e": -2.08, "largest_move_of_a_film_atom_Å": 1.18, "strain_energy_of_the_film_without_its_guests_on_the_structures_mesh_eV": 4.35, "wavenumbers_cm-1": "329 622 738", "it_and_its_neighbours_Å": "N 0.00 0.00 -2.72; Si 1.58 -0.71 -2.89; Si -1.63 -0.59 -3.06; Ti -0.10 1.78 -1.86; Ti -0.12 -1.18 -0.81; N -2.79 0.08 0.86; N 0.26 -2.37 0.74; N 2.49 1.85 0.96; N -0.89 4.75 0.94; N -2.20 -4.10 0.94; N -0.18 0.52 0.18"}}}, "barriers": {"rates": "By transition-state theory for one atom, at kT/h over the highest in free energy of the top and the two states, with no tunnelling or count of equivalent paths. Only that atom vibrates, harmonically and as in rev-vdW-DF2, with modes under 50 cm⁻¹ raised to that. At a top it has the two modes across its own motion.", "°C": [200, 300, 400], "from the face to the shallow state": {"route": "One of PET-MAD's proposed saddles became, in DFT, a single hop between the buried state and the face.", "inward": {"barrier_eV": {"rev-vdW-DF2": 1.4, "RPBE": 1.37, "BEEF-vdW": 1.4, "r²SCAN+rVV10": 1.49, "range": "0.12 eV, 8% of their mean size"}, "rev-vdW-DF2_zero_point_change_to_the_top_eV": -0.02, "rev-vdW-DF2_prefactor_at_300_°C_per_s": "8.7e+12", "log10_rate_constant_per_s": {"rev-vdW-DF2": [-1.9, 0.7, 2.6], "RPBE": [-1.6, 1.0, 2.8], "BEEF-vdW": [-1.9, 0.8, 2.6], "r²SCAN+rVV10": [-2.8, 0.0, 1.9], "range": [1.2, 1.0, 0.9]}}, "outward": {"barrier_eV": {"rev-vdW-DF2": 1.77, "RPBE": 1.62, "BEEF-vdW": 1.65, "r²SCAN+rVV10": 1.91, "range": "0.29 eV, 17% of their mean size"}, "rev-vdW-DF2_zero_point_change_to_the_top_eV": -0.02, "rev-vdW-DF2_prefactor_at_300_°C_per_s": "9.9e+12", "log10_rate_constant_per_s": {"rev-vdW-DF2": [-5.7, -2.4, -0.1], "RPBE": [-4.2, -1.1, 1.0], "BEEF-vdW": [-4.5, -1.4, 0.8], "r²SCAN+rVV10": [-7.2, -3.6, -1.1], "range": [3.0, 2.5, 2.1]}}, "top_in_rev-vdW-DF2": {"depth_Å": 0.07, "height_over_the_clean_face's_outermost_atoms_Å": -0.14, "nearest_neighbours_Å": {"Si": [1.64, 1.67], "Ti": [2.26]}, "nearest_other_guest_Å": 2.64, "bader_charge_e": -2.08, "largest_move_of_a_film_atom_Å": 0.94, "strain_energy_of_the_film_without_its_guests_on_the_structures_mesh_eV": 2.46, "wavenumbers_cm-1": "293 1077", "it_and_its_neighbours_Å": "N 0.00 0.00 -0.14; Si -0.36 -1.25 0.86; Si 0.14 1.57 -0.67; Ti 0.94 -0.40 -2.15; N 0.21 2.65 0.73; N 3.45 -0.22 0.89; N 1.31 -4.68 0.86; N -1.86 -1.97 0.89; N 1.09 -2.02 1.17; N 2.99 2.66 0.96"}, "minima_on_its_two_sides_in_rev-vdW-DF2": {"outer": {"is": "on the face", "depth_Å": -0.75, "eV_against_the_top_on_the_structures_mesh": -1.37}, "inner": {"is": "shallow", "depth_Å": 0.34, "eV_against_the_top_on_the_structures_mesh": -1.76}}}, "from the shallow state to the deep state": {"route": "PET-MAD's route has 5 saddles, of which DFT tried the highest 3.", "inward": {"barrier_eV": {"rev-vdW-DF2": 1.93, "RPBE": 1.98, "BEEF-vdW": 2.06, "r²SCAN+rVV10": 2.17, "range": "0.24 eV, 12% of their mean size"}, "rev-vdW-DF2_zero_point_change_to_the_top_eV": -0.02, "rev-vdW-DF2_prefactor_at_300_°C_per_s": "7.2e+12", "log10_rate_constant_per_s": {"rev-vdW-DF2": [-7.5, -3.9, -1.4], "RPBE": [-8.1, -4.4, -1.8], "BEEF-vdW": [-8.9, -5.1, -2.4], "r²SCAN+rVV10": [-10.1, -6.1, -3.2], "range": [2.6, 2.2, 1.8]}}, "outward": {"no_single_barrier_or_rate": "In rev-vdW-DF2 on the structures' mesh, the route passes a minimum 0.84 eV under this state, at a depth of 1.3 Å, from which it has to climb 0.66 eV. That minimum would hold the atom, and the top's height wouldn't give the time that this way takes.", "top_over_this_state_eV": {"rev-vdW-DF2": 0.13, "RPBE": 0.04, "BEEF-vdW": 0.08, "r²SCAN+rVV10": 0.08, "range": "0.09 eV, of values near zero"}}, "top_in_rev-vdW-DF2": {"depth_Å": 2.0, "height_over_the_clean_face's_outermost_atoms_Å": -2.46, "nearest_neighbours_Å": {"Si": [1.75, 1.77], "Ti": [1.94, 2.2]}, "nearest_other_guest_Å": 3.26, "bader_charge_e": -2.07, "largest_move_of_a_film_atom_Å": 1.2, "strain_energy_of_the_film_without_its_guests_on_the_structures_mesh_eV": 4.04, "wavenumbers_cm-1": "636 713", "it_and_its_neighbours_Å": "N 0.00 0.00 -2.46; Si 1.59 -0.61 -2.86; Si -1.60 -0.49 -3.03; Ti -0.04 1.90 -2.06; Ti -0.07 -1.14 -0.58; N -2.83 0.14 0.86; N 0.34 -2.49 0.81; N 2.52 1.90 0.92; N -0.82 4.67 0.88; N -2.17 -4.10 0.88; N -0.07 0.31 0.79"}, "minima_on_its_two_sides_in_rev-vdW-DF2": {"outer": {"is": "shallow", "depth_Å": 1.77, "eV_against_the_top_on_the_structures_mesh": -0.31}, "inner": {"is": "deep", "depth_Å": 2.24, "eV_against_the_top_on_the_structures_mesh": -0.14}}}}, "doubts": ["Some of these results are doubtful; see the notes after them."], "notes_on_the_results": {"doubts": ["The layer has rebuilt the face, with one of the film's atoms 1.2 Å off its clean site. The film's sites are counted from that form, and other such forms may be lower.", "The top before the shallow state may be too high, as another route couldn't be settled in DFT. The search hadn't ended after 170 DFT calculations."]}, "run_times": ["rev-vdW-DF2 single points on a crystal at several volumes in VASP (6 atoms): 784 s on 16 vCPUs (AMD EPYC).", "RPBE single points on a crystal at several volumes in VASP (6 atoms): 281 s on 16 vCPUs (AMD EPYC).", "BEEF-vdW single points on a crystal at several volumes in VASP (6 atoms): 917 s on 16 vCPUs (AMD EPYC).", "r²SCAN+rVV10 single points on a crystal at several volumes in VASP (6 atoms): 1,004 s on 16 vCPUs (AMD EPYC).", "a search with the learned potential PET-MAD, 9 runs (60 to 67 atoms): 18 to 3,548 s each on 16 vCPUs (AMD EPYC, Intel Xeon).", "rev-vdW-DF2 relaxation of a slab in VASP, with the learned potential PET-MAD choosing the steps, 17 runs (60 to 67 atoms): 361 to 1,806 s each on 16 vCPUs (AMD EPYC, Intel Xeon).", "rev-vdW-DF2 single point on a slab in VASP, with Bader's charges by critic2, 9 runs (60 to 67 atoms): 597 to 1,558 s each on 16 vCPUs (AMD EPYC, Intel Xeon).", "RPBE, BEEF-vdW and r²SCAN+rVV10 single points on a slab in VASP, 7 runs (60 to 67 atoms): 2,307 to 6,323 s each on 16 vCPUs (AMD EPYC, Intel Xeon).", "rev-vdW-DF2 test for spin in VASP (60 atoms): 1,679 s on 16 vCPUs (Intel Xeon).", "rev-vdW-DF2 test for spin, force constants of a guest, and single point without it in VASP, 6 runs (67 atoms): 1,183 to 3,116 s each on 16 vCPUs (AMD EPYC, Intel Xeon).", "rev-vdW-DF2 search for a saddle in VASP, with the learned potential PET-MAD choosing the steps, 9 runs (67 atoms): 943 to 4,283 s each on 16 vCPUs (AMD EPYC, Intel Xeon).", "rev-vdW-DF2 relaxations from a saddle's two sides in VASP, with the learned potential PET-MAD choosing the steps, 4 runs (67 atoms): 1,551 to 6,487 s each on 16 vCPUs (AMD EPYC, Intel Xeon).", "rev-vdW-DF2 band between two minima in VASP, with the learned potential PET-MAD choosing the steps, 2 runs (67 atoms): 16,018 to 16,646 s each on 32 vCPUs (AMD EPYC).", "rev-vdW-DF2 relaxation of a molecule, and its single points in four functionals, in VASP, 2 runs (2 to 4 atoms): 132 to 197 s each on 16 vCPUs (AMD EPYC, Intel Xeon)."]}